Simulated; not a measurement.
{"formula": "Ta6Fe5Co", "space_group": "Immm", "property": "magnetic ground state among collinear orders", "method": {"name": "r²SCAN", "program": "dft", "known_error": "On metals of V to Ni other than oxides and halides in our tests, it told rightly whether a magnet has a net moment or is an antiferromagnet in 82 of 96, made strong magnets' net moments 14% too large on average, and gave moments to 13 of 22 that have no magnetic order. Its competing phases and elements may have used any of our builds. Put on one zero, their energies agreed within 0.13 meV per atom in nine of ten, but about one magnetic run in fifty ended in another state."}, "notes": ["The moments are spins alone, and a site's is that within a sphere whose radius is about 0.4 of its atom's shortest bond.", "A label such as Ta1 counts that element's sites, in the structure's order.", "The values with spin–orbit coupling rest on a further run, with no atom moved and the spins started along c. All the others leave it out.", "The polarisation is averaged over about 0.1 eV.", "Moments that are too large can reverse the polarisation's sign, as they do in iron.", "r²SCAN puts the magnetic metals Cr, Fe and Co too low in energy beside many of their compounds, so one that has been made can seem unstable, most of all where that element is among its competing phases.", "In our tests r²SCAN made most magnetic metals' net moments too large, a few by over half. A weak moment can be several times too large, and even a large one may not be real."], "caution": "Some of these results are doubtful; see the notes after them.", "structure": {"cell": {"a": 4.33, "b": 6.131, "c": 12.986}, "sites": [["Ta", "4g", 0, 0.2482, 0], ["Ta", "8l", 0, 0.2509, 0.3326], ["Fe", "2b", 0, 0.5, 0.5], ["Fe", "4i", 0, 0, 0.1672], ["Fe", "4j", 0.5, 0, 0.3353], ["Co", "2c", 0.5, 0.5, 0]], "relaxed_in": "r²SCAN", "starting_structure": "a calculated one from the Alexandria database"}, "values": {"magnetic_order": "ferromagnetic", "kind_of_order_is_decided_in_this_method": true, "net_moment_μB_per_formula_unit": 6.72, "magnetisation_T": 0.45, "site_moments_μB": {"Ta1": -0.21, "Ta2": -0.23, "Fe1": 1.63, "Fe2": 1.58, "Fe3": 1.62, "Co": 1.54}, "spin_polarisation_at_fermi_level_percent": 66, "with_spin_orbit": {"sizes_of_spin_moments_μB": {"Ta": 0.22, "Fe": 1.61, "Co": 1.54}, "net_spin_moment_μB_per_formula_unit": 6.8}, "without_it_on_the_same_k_points": {"sizes_of_spin_moments_μB": {"Ta": 0.22, "Fe": 1.61, "Co": 1.55}, "net_spin_moment_μB_per_formula_unit": 6.72}, "list_of_orders": [{"order": "parallel spins", "energy_meV_per_magnetic_atom": 0}, {"order": "spins opposed in none of the Co–Fe3 pairs at 3.04 Å and half of the Co–Fe1 pairs at 3.07 Å", "energy_meV_per_magnetic_atom": 24}, {"order": "spins opposed in half of the Co–Fe3 pairs at 3.04 Å and all of the Co–Fe1 pairs at 3.07 Å", "energy_meV_per_magnetic_atom": 33}, {"order": "spins opposed in all of the Co–Fe3 pairs at 3.04 Å and none of the Co–Fe1 pairs at 3.07 Å", "energy_meV_per_magnetic_atom": 34}, {"order": "Co opposed to Fe (spins opposed in all of the Co–Fe3 pairs at 3.04 Å and all of the Co–Fe1 pairs at 3.07 Å)", "energy_meV_per_magnetic_atom": 34}]}, "ground_state": {"method": "r²SCAN", "program": "dft", "energy_above_hull_meV_per_atom": 43}, "notes_on_the_results": {"notes": ["By their coarse meshes of k-points, the list's energies can be several meV off.", "This is the lowest state found from 36 collinear starts. The list's distances and energies, per Fe or Co atom, are from rougher runs with fewer k-points, on the structure relaxed from parallel spins. With the two compared states relaxed and with the full k-points, the best other state of short period (spins opposed in half of the Co–Fe3 pairs at 3.04 Å and all of Co–Fe1 at 3.07 Å) lies 29 meV per Fe or Co atom higher. An order that turns over less often, as with two layers up and two down, or unevenly, as with one spin in four, lies closer to parallel spins, at +16.1 meV per Fe or Co atom with the full k-points, but isn't counted as the best other state. The list leaves out further states, from +34 up."]}}